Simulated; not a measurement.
{"property": "binding energies and charge levels of a defect pair", "host": "monoclinic ZrO₂", "formula": "ZrO2", "space_group": "P2_1/c", "defect": "Al on a site of Zr next to Al on a site of Zr", "symbol": "Al_Zr–Al_Zr", "method": "The defects' values and the gaps are calculated by DFT, and not measured. The main ones are the hybrid HSE06's, with PBE0's and r²SCAN's beside them where those were obtained. The program is the DFT code, a plane-wave PAW code, at 420 eV, with one mean-value k-point in each supercell. In every functional the cell is held at r²SCAN's lattice, and the host's sites and the distances between them are r²SCAN's. At each charge r²SCAN relaxed many starts in the small cell (sites, bonds made or broken, spins and random moves), and the best of those in the main cell. HSE06 then relaxed the best few at the charges that might be stable, with further starts where a carrier might settle on one atom. PBE0, whose gap is wider, relaxed HSE06's lowest states again. Charged cells have Kumagai and Oba's correction (Phys. Rev. B 89, 195205), by our own code, with the static permittivity. Band edges are the perfect crystal's in the same functional, a hybrid's from a coarse mesh plus r²SCAN's change to a fine one, and they aren't shifted to the measured gap. As a check of the size, r²SCAN's lowest structures were relaxed again in the large cell. There is no spin–orbit coupling, dispersion term or vibrational energy. Each run's spin is collinear and fixed. Open shells with no net spin were tried only on dangling bonds in a covalent crystal, or where some moments had turned over by themselves. Holes on separate anions were mostly tried only with parallel spins, so their net spin is undecided.", "known_error": "Against 60 measured levels of pairs, most of them in Si and none a deep one in an oxide, this method's HSE06 missed by 0.09 eV on average and by at most 0.42, so close levels or spins may be in the wrong order, and 14 of the 60 came out metastable or at or beyond a band's edge. Against 18 measured binding energies HSE06 missed by 0.21 eV on average and by at most 0.74, nearly always binding too strongly. Other functionals' values weren't checked against measurements. Levels in wide-gap oxides and nitrides are probably less sure, since they move with the share of exact exchange. The large cell moved about 95% of r²SCAN's levels and bindings by 0.09 eV or less, though it tends to move a layered host's further. Searching 61 defects again, with three times the random moves, found a lower state in HSE06 for 5 of them, by 0.2 to 0.5 eV, and at 7 of 183 stable charges.", "definitions": "The two parts are nearest neighbours of their kinds of site, and an interstitial lies beside its partner or on an atom beside it. A binding energy is the separate parts' energy less the pair's, so it's positive where they attract. At a fixed charge the parts share it in the cheapest way that their counted states allow, which may leave a hole (h⁺) or an electron (e⁻) to the crystal. At a given Fermi level each has its own stable charge, and electrons come and go at that level. A neutral defect is the lowest of its neutral state and its charged ones with their carriers given to the crystal, at the band's edge or self-trapped. Each charge has the lowest sites, shape and spin that were found for it, so a level may join states on unlike sites. Levels are thermodynamic. Stable charges, structures and unlabelled values are HSE06's. A level at or just beyond an edge is of a localised state, and may lie inside the real gap, above all where HSE06's is too narrow. Another functional's values are for the same charges, from its own valence band, and may lie outside its own gap. They're left out where no such state was obtained in it, or its lowest isn't counted. A state isn't counted if a carrier has over 30% of its weight spread on the far half of the atoms, so shallow, hydrogen-like levels are missing, and such a donor or acceptor shows as charged across the gap. Nor is one in which the host breaks down at an extreme charge, by joining its anions with more holes than the parts bring or by further atoms leaving their sites, though most that have a milder charge's shape do count, as do most pairs with v_O at +2. Such states weren't searched in full. A state's energy is its cell's less the perfect cell's, with its electrons exchanged at the valence band's top and no reservoir for its atoms. Its nearest atoms are in Å from its middle. An atom's moment is the spin in its share of the cell, which can be a neighbour's dangling bond's. A small v is a vacancy.", "notes_with_values_in_HSE06_unless_they_name_another_method": ["Some of these results are doubtful; see the notes after them."], "band_gap_eV": {"HSE06": 5.21, "PBE0": 5.97, "r2SCAN": 4.16}, "binding_energies": {"at_fixed_charge": [{"reaction": "Al_Zr(0) + Al_Zr(+1) → Al_Zr–Al_Zr(+1)", "doubt": "Undecided, since in HSE06 it would move by -0.9 eV with the rearranged states that aren't counted.", "binding_eV": {"HSE06": 2.4, "r2SCAN": 1.91}}, {"reaction": "Al_Zr(0) + Al_Zr(0) → Al_Zr–Al_Zr(0)", "doubt": "Undecided, since in HSE06 it would move by -0.4 eV with the rearranged states that aren't counted.", "binding_eV": {"HSE06": 1.89, "PBE0": 1.88, "r2SCAN": 1.6, "r2SCAN_in_the_large_cell": 1.6}}, {"reaction": "Al_Zr(-1) + Al_Zr(-1) → Al_Zr–Al_Zr(-2)", "binding_eV": {"HSE06": 0.08, "PBE0": 0.07, "r2SCAN": 0.03, "r2SCAN_in_the_large_cell": -0.01}}], "by_fermi_level_in_HSE06": [{"fermi_level": "the host's own trapped hole's", "reaction": "Al_Zr(+1) + Al_Zr(+1) + e⁻ → Al_Zr–Al_Zr(+1)", "doubt": "Undecided, since in HSE06 it would move by -2.8 eV with the rearranged states that aren't counted.", "binding_eV": {"HSE06": 2.03}}, {"fermi_level": "mid-gap", "reaction": "Al_Zr(-1) + Al_Zr(-1) → Al_Zr–Al_Zr(-2)", "binding_eV": {"HSE06": 0.08}}, {"fermi_level": "the conduction band's bottom", "reaction": "Al_Zr(-1) + Al_Zr(-1) → Al_Zr–Al_Zr(-2)", "binding_eV": {"HSE06": 0.08}}], "between_neutral_defects_in_HSE06": {"binding_eV": {"HSE06": 1.89}, "with_their_carriers_in_the_crystal": []}, "further_apart_in_r2SCAN": {"charge": -2, "about": "Some pairings beyond nearest neighbours, on the nearest pair's kinds of site, each relaxed once at its spin, with no search. A negative energy means that it's bound more strongly.", "pairings": [{"sites_apart_Å": 4.56, "energy_above_the_nearest_pair_eV": {"r2SCAN": 0.07}}]}}, "stable_charges_in_HSE06": [1, 0, -2], "charge_transition_levels": [{"transition": "(+1/0)", "above_valence_band_eV": {"HSE06": 1.05, "r2SCAN": 0.31}, "below_conduction_band_in_HSE06_eV": 4.16}, {"transition": "(0/-2)", "above_valence_band_eV": {"HSE06": 1.82, "PBE0": 2.2, "r2SCAN": 1.05, "r2SCAN_in_the_large_cell": 1.06}, "below_conduction_band_in_HSE06_eV": 3.39}], "levels_of_metastable_charges_between": [{"transition": "(0/-1)", "above_valence_band_eV": {"HSE06": 2.46, "r2SCAN": 1.51}, "below_conduction_band_in_HSE06_eV": 2.75}, {"transition": "(-1/-2)", "above_valence_band_eV": {"HSE06": 1.18, "r2SCAN": 0.58}, "below_conduction_band_in_HSE06_eV": 4.03}], "parts_alone": {"Al_Zr": {"stable_charges_in_HSE06": [1, 0, -1], "charge_transition_levels": [{"transition": "(+1/0)", "above_valence_band_eV": {"HSE06": 0.54, "PBE0": 0.92, "r2SCAN": 0.0, "r2SCAN_in_the_large_cell": -0.01}, "below_conduction_band_in_HSE06_eV": 4.67}, {"transition": "(0/-1)", "above_valence_band_eV": {"HSE06": 0.91, "PBE0": 1.3, "r2SCAN": 0.26, "r2SCAN_in_the_large_cell": 0.25}, "below_conduction_band_in_HSE06_eV": 4.3}]}}, "states": [{"method": "HSE06", "charge": 1, "stable_for_fermi_levels_eV": [0.0, 1.05], "net_spin_μB": 1, "structure": "One Al lies 0.50 Å from a 7-fold site of Zr, with 5 O at 1.79 to 1.96 Å. One Al lies 0.50 Å from a 7-fold site of Zr, with 5 O at 1.79 to 1.96 Å. Those two atoms are 4.53 Å apart. Of the host's other atoms, these have drawn together: O–O from 2.59 to 1.30 Å. Its largest moments, in μB, are 0.47 on O and 0.47 on O.", "energy_eV": {"HSE06": 7304.493}, "of_which_Kumagai_Oba_correction_eV": -0.202, "nearest_atoms": ["Al 1.19 0.43 1.88", "Al -1.19 -0.43 -1.88", "O 1.75 0.96 3.50", "O -1.75 -0.96 -3.50", "O 1.95 1.70 0.79", "O -1.95 -1.70 -0.79", "O 2.55 -0.82 1.87", "O -2.55 0.82 -1.87", "O -0.46 1.34 2.36", "O 0.46 -1.34 -2.36", "O 0.24 -0.44 0.41", "O -0.24 0.44 -0.41", "O 0.21 1.39 -2.73", "O -0.21 -1.39 2.73", "Zr 3.41 -0.24 3.76", "Zr -3.42 0.24 -3.76"], "next_state_found": {"method": "HSE06", "higher_by_eV": {"HSE06": 0.54}, "net_spin_μB": 1, "structure": "One Al lies 0.39 Å from a 7-fold site of Zr, with 6 O at 1.83 to 2.26 Å. One Al lies 0.40 Å from a 7-fold site of Zr, with 6 O at 1.84 to 2.11 Å. Those two atoms are 4.33 Å apart. Of the host's other atoms, these have drawn together: O–O from 2.59 to 1.44 Å. Its largest moments, in μB, are 0.83 on O."}}, {"method": "HSE06", "charge": 0, "stable_for_fermi_levels_eV": [1.05, 1.82], "net_spin_μB": 0, "structure": "One Al lies 0.39 Å from a 7-fold site of Zr, with 6 O at 1.83 to 2.29 Å. One Al lies 0.39 Å from a 7-fold site of Zr, with 6 O at 1.83 to 2.29 Å. Those two atoms are 4.35 Å apart. Of the host's other atoms, these have drawn together: O–O from 2.59 to 1.44 Å.", "energy_eV": {"HSE06": 7305.541}, "of_which_Kumagai_Oba_correction_eV": 0, "nearest_atoms": ["Al 1.11 0.30 1.84", "Al -1.11 -0.30 -1.84", "O 1.71 0.90 3.47", "O -1.70 -0.90 -3.47", "O -0.22 0.53 -0.43", "O 0.22 -0.53 0.43", "O -2.58 0.86 -1.89", "O 2.58 -0.86 1.88", "O 1.94 1.65 0.83", "O -1.94 -1.65 -0.83", "O -0.52 1.33 2.41", "O 0.52 -1.33 -2.41", "O -0.17 -1.35 2.78", "O 0.18 1.35 -2.78"], "next_state_found": {"method": "HSE06", "higher_by_eV": {"HSE06": 0.2}, "net_spin_μB": 0, "structure": "One Al lies 0.47 Å from a 7-fold site of Zr, with 5 O at 1.81 to 2.15 Å. One Al lies 0.40 Å from a 7-fold site of Zr, with 6 O at 1.87 to 2.11 Å. Those two atoms are 4.21 Å apart. Of the host's other atoms, these have drawn together: O–O from 2.55 to 1.46 Å. Of the host's other atoms, these have drawn apart: O–Zr from 2.07 to 2.76 Å."}}, {"method": "HSE06", "charge": -1, "stable_for_fermi_levels_eV": null, "net_spin_μB": 1, "structure": "One Al lies on a 7-fold site of Zr, with 5 O at 1.84 to 2.28 Å. One Al lies 0.36 Å from a 7-fold site of Zr, with 6 O at 1.88 to 2.01 Å. Those two atoms are 4.02 Å apart. Its largest moments, in μB, are 0.77 on O and 0.17 on O.", "energy_eV": {"HSE06": 7308.0}, "of_which_Kumagai_Oba_correction_eV": 0.364}, {"method": "HSE06", "charge": -2, "stable_for_fermi_levels_eV": [1.82, 5.21], "net_spin_μB": 0, "structure": "One Al lies on a 7-fold site of Zr, with 5 O at 1.86 to 2.00 Å. One Al lies on a 7-fold site of Zr, with 6 O at 1.88 to 2.32 Å. Those two atoms are 4.12 Å apart.", "energy_eV": {"HSE06": 7309.175}, "of_which_Kumagai_Oba_correction_eV": 0.874, "nearest_atoms": ["Al -0.25 -1.53 1.36", "Al 0.25 1.53 -1.36", "O -1.14 -2.92 2.20", "O -1.72 -0.41 1.13", "O -1.27 0.43 -1.53", "O -0.69 2.93 -0.47", "O 1.13 0.45 -0.04", "O -0.39 2.20 -3.06", "O -0.84 -2.17 -0.38", "O 0.63 -0.28 2.62", "O 1.36 -2.45 0.60", "O 1.83 2.58 -2.06", "O 1.49 -0.06 -2.50", "O 1.25 -2.77 3.30", "O 1.71 2.85 0.70"], "next_state_found": {"method": "HSE06", "higher_by_eV": {"HSE06": 0.06}, "net_spin_μB": 0, "structure": "One Al lies 0.51 Å from a 7-fold site of Zr, with 4 O at 1.81 to 1.85 Å. One Al lies on a 7-fold site of Zr, with 6 O at 1.87 to 2.15 Å. Those two atoms are 3.24 Å apart."}}, {"method": "HSE06", "charge": -3, "stable_for_fermi_levels_eV": null, "net_spin_μB": 1, "structure": "One Al lies between the sites, with 4 O at 1.74 to 1.88 Å. One Al lies 0.47 Å from a 7-fold site of Zr, with 4 O at 1.73 to 1.95 Å. A 7-fold site of Zr is empty, 1.32 Å from the Al and 2.92 Å from the Al. Those two atoms are 3.13 Å apart. Its largest moments, in μB, are 0.27 on Zr and 0.25 on Zr.", "energy_eV": {"HSE06": 7315.497}, "of_which_Kumagai_Oba_correction_eV": 1.473}, {"method": "HSE06", "charge": -4, "stable_for_fermi_levels_eV": null, "net_spin_μB": 0, "structure": "One Al lies between the sites, with 4 O at 1.73 to 1.87 Å. One Al lies 0.56 Å from a 7-fold site of Zr, with 4 O at 1.73 to 1.87 Å. A 7-fold site of Zr is empty, 1.35 Å from the Al and 2.81 Å from the Al. Those two atoms are 3.08 Å apart.", "energy_eV": {"HSE06": 7320.961}, "of_which_Kumagai_Oba_correction_eV": 2.197}], "search": {"charges_tried": [-4, -3, -2, -1, 0, 1, 2], "r2SCAN_relaxations_in_the_small_cell": 468, "r2SCAN_relaxations_in_the_main_cell": 57, "HSE06_relaxations": 32}, "host_crystal": {"lattice": "relaxed in r²SCAN", "primitive_cell_Å": ["5.1540 0.0000 -0.0098", "0.0000 5.2256 0.0000", "-0.8618 0.0000 5.2606"], "atoms_Å": ["Zr 0.9036 0.2201 1.5249", "Zr 3.3885 5.0055 3.7259", "Zr 3.8195 2.8328 1.0956", "Zr 0.4727 2.3927 4.1552", "O -0.1904 3.8812 2.7459", "O 4.4826 1.3444 2.5049", "O 4.0516 1.2684 5.1352", "O 0.2405 3.9572 0.1156", "O 1.6574 0.8734 3.4432", "O 2.6348 4.3522 1.8076", "O 2.2039 3.4861 4.4379", "O 2.0883 1.7394 0.8129"], "static_permittivity_in_r2SCAN_xx_yy_zz": [22.5, 21.0, 16.8], "supercells": {"small": {"atoms": 72, "nearest_image_Å": 9.6}, "main": {"atoms": 144, "nearest_image_Å": 12.5, "matrix": [[-1, -2, -1], [1, -2, 1], [-2, 1, 1]], "k_point": [0.23, -0.23, 0.208]}, "large": {"atoms": 288, "nearest_image_Å": 16}}}, "notes_on_the_results": {"notes_with_values_in_HSE06_unless_they_name_another_method": ["Al_Zr–Al_Zr(+1) has more bonds between the host's anions than at -2, so its further holes may be held by the rearranged host as much as by the defect.", "Al_Zr–Al_Zr(+1) wasn't searched in full, and its shape wasn't carried to further charges.", "Al_Zr–Al_Zr(+2) has a state in which atoms of the host have joined or left their sites to take the further holes, which isn't counted. It would lie under the less positive charges for a Fermi level below 0.59 eV.", "Al_Zr(+1) has a state in which atoms of the host have joined or left their sites to take the further holes, which isn't counted. It would lie under the less positive charges for a Fermi level below 1.12 eV. The state that is given lies 0.79 eV above it.", "Al_Zr(+2) has a state in which atoms of the host have joined or left their sites to take the further holes, which isn't counted. It would lie under the less positive charges for a Fermi level below 1.07 eV.", "In HSE06 the host traps a hole by itself, 0.17 eV from the band's edge, so a further one that a defect holds no more than 0.05 eV deeper isn't counted."]}, "run_times": ["search of many r²SCAN relaxations, four at a time, in the small cell, 8 runs (72 atoms): 730 to 1,839 s each on 16 vCPUs (AMD EPYC).", "r²SCAN relaxation, in the main cell, 59 runs: 39 to 312 s each on 8 vCPUs (AMD EPYC, Intel Xeon).", "HSE06 band edges, in the primitive cell (12 atoms): 15 s on 32 vCPUs (AMD EPYC).", "r²SCAN band edges, in the primitive cell, 2 runs (12 atoms): 4 to 33 s each on 32 vCPUs (AMD EPYC).", "HSE06 relaxation, in the main cell, 33 runs: 6 to 25 s each on one H100.", "r²SCAN relaxation, in the large cell, 4 runs: 4 to 11 s each on one H100.", "PBE0 relaxation, in the main cell, 4 runs: 5 to 10 s each on one H100.", "PBE0 band edges, in the primitive cell (12 atoms): 13 s on 32 vCPUs (AMD EPYC)."]}